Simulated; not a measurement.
{"reaction": "MgCp(iBu) → MgCp + iBu", "what": "Loss of iBu from (cyclopentadienyl)(isobutyl)magnesium as a radical, in the gas", "ligands": {"Cp": "cyclopentadienyl", "iBu": "isobutyl"}, "about": "Each species is calculated as one uncharged molecule in vacuum, in its lowest form found, whatever its form in a real solid, liquid or vapour. Molecules are chosen to fill series, and some have never been made.", "series": ["Loss of X from MgCpX as a radical, in the gas", "Loss of iBu from Mg(iBu)Z as a radical, in the gas"], "method": {"program": "The DFT code, in Gaussian basis sets, with all electrons and scalar relativity (X2C).", "structures": "Shapes, conformers and spins were searched with the learned potential OrbMol-v2. The lowest few of each spin were then relaxed in PBE0-D3(BJ), which also gave the harmonic vibrations. That used x2c-TZVPPall on C and H, and the energies' basis on other atoms.", "energies": "Single points on those structures, each with a search for lower electronic states, in x2c-TZVPPall (quadruple zeta from K on) with added diffuse functions, and with no counterpoise correction. Open shells are unrestricted, and so is a singlet where that lowers it. Each species has the spin that is lowest in ωB97M-V, which is the main method. ωB97M(2) is a double hybrid.", "CCSD(T)": "On restricted Hartree–Fock orbitals, in x2c-TZVPPall, plus MP2's change on going to x2c-QZVPPall with added diffuse functions. Hf to Hg instead have cc-pwCVTZ-PP and cc-pwCVQZ-PP, with core potentials. The valence is correlated, with any shells just under it, and the rest is frozen. It isn't extrapolated to a complete basis.", "thermal_terms": "An ideal gas at 1 bar, of rigid rotors with PBE0-D3(BJ)'s unscaled harmonic vibrations. The entropy of modes under about 100 cm⁻¹ is damped by Grimme's formula. Only one conformer counts, so entropies and free energies of floppy molecules are rough. All the methods share these terms, and the spin–orbit shift.", "charges_and_bond_orders": "Intrinsic charges and spin populations come from the DFT code's own form of intrinsic atomic orbitals, and bond orders are Wiberg–Mayer indices in similar orbitals.", "spin_orbit_coupling": "Only degenerate radicals' first-order lowering is counted, from their PBE0 orbitals, or for a free atom from the DFT code's built-in PBE atom."}, "check_against_measurements": "This reaction counts as unchecked, as the check had too few cases like it. On 36 measured main-group bond enthalpies (nearly all to H, halogens or alkyls, and none of them to Ga or In), ωB97M-V is off by a mean of 10 kJ/mol (3.1%), and passes the marks that were set beforehand.", "check_of_the_search": "Of 139 random reactions that were searched again, with 2.5 times the effort and other random starts, 0 of 263 species and 2 of 32 saddles came out over 4 kJ/mol lower. The largest fall in a barrier was 41 kJ/mol (13%). The reaction enthalpies moved by a mean of 0.1 kJ/mol (0.04%). That leaves out 1 whose repeat hadn't ended.", "products_less_reactants": {"enthalpy_at_298_K_kJ_per_mol": {"ωB97M-V": 265.8, "PBE0-D3(BJ)": 239.6, "r²SCAN-D4": 226.5, "ωB97M(2)": 250.2, "CCSD(T)": 255.7}, "agreement": "The 5 values agree on its sign. They span 39 kJ/mol, or 15% of ωB97M-V's.", "its_parts_kJ_per_mol": {"ωB97M-V electronic energy": 274.5, "spin–orbit shift": 0.0, "PBE0-D3(BJ) zero-point energy": -9.6, "heating to 298 K": 0.9}, "PBE0-D3(BJ)_entropy_at_298_K_J_per_mol_K": 167, "ωB97M-V_Gibbs_energy_at_1_bar_kJ_per_mol": {"298 K": 216, "500 K": 179, "700 K": 142}, "D3(BJ)_dispersion's_part_of_PBE0's_value_kJ_per_mol": 12.6}, "the_broken_bond_in_PBE0-D3(BJ)": {"ligand": "iBu", "distances_Å": {"Mg–C": 2.098}, "bond_order": 0.59, "relaxed_force_constant_N_per_m": 151, "ligand's_intrinsic_charge_e": -0.61, "ligand's_Bader_charge_e": -0.75, "electronic_energy_to_part_the_unrelaxed_fragments_kJ_per_mol": 286, "their_relaxation_afterwards_kJ_per_mol": {"the rest": 0, "the ligand": -37}}, "ceilings_on_the_rate": {"method": "A rough ceiling, as no path was searched: the equilibrium constant, times the rate at which the two products would rejoin if every collision of hard spheres 5 Å across did so, and at most kT/h. A barrier to rejoining, a change of spin or the need to line up makes the real rate lower, perhaps by powers of ten. It's the forward rate alone, in the high-pressure limit, so a small molecule at a reactor's pressure can be far slower, and a surface far faster. The rates aren't checked against measurements, and an error of 10 kJ/mol changes one 8-fold at 300 °C. The methods share their entropies, whose error can be tenfold too, and isn't in the spread.", "200 °C": {"log10_of_the_rate_per_s": {"ωB97M-V": -10.5, "PBE0-D3(BJ)": -7.6, "r²SCAN-D4": -6.2, "ωB97M(2)": -8.8, "CCSD(T)": -9.4}, "spread_across_methods_in_powers_of_ten": 4.3, "in_ωB97M-V": {"set_by": "the products' parting", "ΔH_kJ_per_mol": 265, "log10_of_the_prefactor_of_exp(−ΔH/RT)_per_s": 18.7}}, "300 °C": {"log10_of_the_rate_per_s": {"ωB97M-V": -5.3, "PBE0-D3(BJ)": -2.9, "r²SCAN-D4": -1.7, "ωB97M(2)": -3.9, "CCSD(T)": -4.4}, "spread_across_methods_in_powers_of_ten": 3.6, "in_ωB97M-V": {"set_by": "the products' parting", "ΔH_kJ_per_mol": 264, "log10_of_the_prefactor_of_exp(−ΔH/RT)_per_s": 18.7}}, "400 °C": {"log10_of_the_rate_per_s": {"ωB97M-V": -1.7, "PBE0-D3(BJ)": 0.4, "r²SCAN-D4": 1.4, "ωB97M(2)": -0.5, "CCSD(T)": -0.9}, "spread_across_methods_in_powers_of_ten": 3.0, "in_ωB97M-V": {"set_by": "the products' parting", "ΔH_kJ_per_mol": 262, "log10_of_the_prefactor_of_exp(−ΔH/RT)_per_s": 18.7}}}, "species": [{"species": "MgCp(iBu)", "name": "(cyclopentadienyl)(isobutyl)magnesium", "formula": "C9H14Mg", "spin": "singlet", "starts_relaxed": {"by the learned potential": 32, "by DFT, until clearly higher": 2}, "in_PBE0-D3(BJ)": {"bonds_to_the_centre": [{"ligand": "Cp", "count": 1, "binds": "by 5 of its 5 possible donor atoms", "distances_Å": {"Mg–C": [2.325, 2.326, 2.326, 2.328, 2.328]}, "sum_of_those_bonds'_orders": 0.28, "ligand's_intrinsic_charge_e": -0.91}, {"ligand": "iBu", "count": 1, "distances_Å": {"Mg–C": 2.098}, "bond_order": 0.59, "relaxed_force_constant_N_per_m": 151, "ligand's_intrinsic_charge_e": -0.61}], "angles_degrees": {"C–Mg–Cp": [179]}, "centre's_charge_e": {"intrinsic": 1.52, "Bader": 1.6}, "dipole_moment_D": 0.3, "highest_filled_level_eV": -6.39, "orbital_gap_eV": 6.04, "zero_point_energy_kJ_per_mol": 535.2, "entropy_at_298_K_J_per_mol_K": 441, "strongest_harmonic_infrared_bands_[cm⁻¹,km/mol]": [[801, 280], [1033, 51], [3006, 68], [3083, 121], [3113, 56]], "atoms_Å": "Mg 0.000 0.000 0.000; C -0.698 -0.935 2.013; C 0.217 -1.834 1.418; C 1.476 -1.195 1.347; C 1.340 0.101 1.898; C -0.004 0.261 2.310; H -1.738 -1.134 2.224; H -0.003 -2.840 1.093; H 2.386 -1.627 0.958; H 2.129 0.830 2.008; H -0.420 1.135 2.790; C -1.859 -1.288 -2.518; C -0.702 -0.387 -2.919; C 0.564 -1.208 -3.110; C -0.491 0.733 -1.904; H -1.642 -1.798 -1.570; H -2.052 -2.062 -3.265; H -2.779 -0.715 -2.378; H -0.955 0.048 -3.898; H 0.439 -1.979 -3.875; H 1.407 -0.577 -3.400; H 0.839 -1.718 -2.177; H -1.395 1.349 -1.831; H 0.303 1.407 -2.249"}}, {"species": "MgCp", "name": "(cyclopentadienyl)magnesium", "formula": "C5H5Mg", "spin": "doublet", "⟨S²⟩_in_ωB97M-V": 0.75, "starts_relaxed": {"by the learned potential": 24, "by DFT, until clearly higher": 1}, "in_PBE0-D3(BJ)": {"bonds_to_the_centre": [{"ligand": "Cp", "count": 1, "binds": "by 5 of its 5 possible donor atoms", "distances_Å": {"Mg–C": [2.349, 2.349, 2.351, 2.352, 2.353]}, "sum_of_those_bonds'_orders": 0.27, "ligand's_intrinsic_charge_e": -0.94}], "centre's_charge_e": {"intrinsic": 0.94, "Bader": 0.89}, "centre's_intrinsic_spin_population": 0.94, "dipole_moment_D": 0.46, "highest_filled_level_eV": -4.89, "orbital_gap_eV": 2.96, "zero_point_energy_kJ_per_mol": 219.4, "entropy_at_298_K_J_per_mol_K": 295, "strongest_harmonic_infrared_bands_[cm⁻¹,km/mol]": [[383, 48], [802, 247], [1033, 30], [1156, 8], [1470, 5]], "atoms_Å": "Mg 0.000 0.000 0.000; C -0.815 2.184 -0.316; C 0.221 2.251 0.643; C 1.426 1.867 0.013; C 1.135 1.562 -1.337; C -0.250 1.758 -1.540; H -1.852 2.436 -0.150; H 0.114 2.563 1.672; H 2.402 1.834 0.474; H 1.850 1.255 -2.087; H -0.779 1.628 -2.472"}}, {"species": "iBu", "name": "isobutyl radical", "formula": "C4H9", "smiles": "[CH2]C(C)C", "spin": "doublet", "⟨S²⟩_in_ωB97M-V": 0.753}], "run_times": ["search over shapes, conformers and spins, with the learned potential OrbMol-v2, 3 runs (11 to 24 atoms): 19 to 111 s each on 4 vCPUs (AMD EPYC).", "PBE0-D3(BJ) relaxations and vibrations, in the DFT code (24 atoms): 206 s on 8 vCPUs (AMD EPYC).", "single points in four functionals, with PBE0's charges and bond orders, in the DFT code (24 atoms): 166 s on 8 vCPUs (AMD EPYC).", "PBE0-D3(BJ) relaxations and vibrations, in the DFT code, 2 runs (11 to 13 atoms): 43 to 46 s each on 4 vCPUs (AMD EPYC).", "single points in four functionals, with PBE0's charges and bond orders, in the DFT code, 2 runs (11 to 13 atoms): 35 to 67 s each on 4 vCPUs (AMD EPYC).", "CCSD(T) in a triple-zeta basis, and MP2 in a quadruple-zeta one, in the DFT code (24 atoms): 616 s on 32 vCPUs (AMD EPYC).", "CCSD(T) in a triple-zeta basis, and MP2 in a quadruple-zeta one, in the DFT code (11 atoms): 84 s on 16 vCPUs (AMD EPYC).", "CCSD(T) in a triple-zeta basis, and MP2 in a quadruple-zeta one, in the DFT code (13 atoms): 80 s on 8 vCPUs (AMD EPYC).", "PBE0-D3(BJ) single points of the two unrelaxed fragments, in the DFT code (11 atoms): 6 s on 8 vCPUs (AMD EPYC)."]}